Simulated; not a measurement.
{"material": "A free film of monoclinic (P2₁/c) HfO2 with (-111) faces, 6 layers of cations thick, at its crystal's own lattice, bare, doped with 1 × (2 In for Hf and 1 O vacancy) in the cell", "series": ["A free film of monoclinic (P2₁/c) HfO2 with (-111) faces, 6 layers of cations thick, at its crystal's own lattice, bare, doped with 1 × (a dopant's neutral group) in the cell. What changes is the dopant.", "A free film of a compound in the phase monoclinic (P2₁/c) with (-111) faces, 6 layers of cations thick, at its crystal's own lattice, bare, doped with 1 × (2 In for the host's cation and 1 O vacancy) in the cell. What changes is the compound.", "A free film of HfO2, 6 layers of cations thick, with 4 in each, at its crystal's own lattice, doped with 1 × (2 In for Hf and 1 O vacancy) in the cell. What changes is the phase and its face."], "method": "Plane-wave PAW DFT in VASP 6.6.1, with static nuclei and a 600 eV cutoff, on a neutral periodic film of Hf22In2O47 with 14 Å of vacuum and a dipole correction. It was cut from the crystal's r²SCAN+rVV10 structure (indexed on a cell of 5.087, 5.183 and 5.249 Å at 90.0°, 99.3° and 90.0°), with a face of 6.693 × 7.262 Å at 63.7°. Energies are on a 1×2 k-mesh that is shifted off Γ. Levels are on a 2×2 one with Γ, which can miss a band's edge, and so are HSE06's energies, as differences from r²SCAN+rVV10's. One-shot HSE06 is HSE06's energy and levels on r²SCAN+rVV10's orbitals, without self-consistency. There is no vibrational energy, substrate or electrode. The cell has 24 cation sites, 4 in each layer, so the dopants aren't dilute. At each depth the learned potential PET-MAD, with an electrostatic term of ours, searched their sites and surroundings, from the undoped film's r²SCAN+rVV10 structure. The dopants stay in the named layers of cations, or for an anion beside them, and anything that only balances their charge may lie about a layer further. The middle is only 2 layers under a face's, so it isn't the bulk. It is both central layers, which dopants may share, so the sign of the vacuum's step there can depend on which the search took. r²SCAN+rVV10 relaxed the lowest few, with every atom free and steps from PET-MAD, and the other functionals' values are single points on the lowest that keeps the phase, or failing that the lowest. For the solution energy the undoped film takes up 2 cations of bixbyite In2O3 and gives off 2 cations of monoclinic HfO2. By our own mark, a doped film keeps its phase if the bonds of the half of its cations that lie furthest from the dopants are, as vectors, within 0.16 Å of the undoped film's on average.", "known_errors": ["r²SCAN+rVV10's segregation energies, against 4 estimated from annealed surfaces (Y in ZrO2 and Al2O3, Ca in MgO and Mg in Al2O3): 143% off on average (our mark is 50%), and 3 are too large in size; 4 of 4 have the right sign. This missed our marks. Their trends across dopants, and the solution energies, are unchecked.", "The crystals' ionisation energies in HSE06, one-shot or self-consistent, against 9 from photoemission on oxides and GaN: 7% off on average (our mark is 10%), and 3 are too large in size; the changes between them are 71% off (mark 50%), and 24 of 27 go the right way. This missed our marks.", "A search with twice the effort, from another seed, found a lower form, by over 0.05 eV a cell, in 3 of 35 of the dopants' depths that keep their phase. The largest gain was 1.05 eV a cell, or 70% of their mean solution energy.", "In PBEsol, Quantum ESPRESSO's energies for each area differ from VASP's by 1.1% on average, in 82 of our bare films.", "On average over the 348 of our bare HfO2 films that had both, one-shot HSE06 differs from self-consistent HSE06 by 0.3% in the energy for each area, +0.05 eV (+0.6%) in the ionisation energy and +0.13 eV (+2.5%) in the gap.", "Another code, our DFT code, with its own PAW files, puts the polar, antipolar and tetragonal crystals' r²SCAN+rVV10 energies over the monoclinic's within 2.1 meV per cation of VASP's, and within 3.5%.", "A dopant's own empty level may be further off. One-shot gaps are wider than self-consistent ones by 10% in TiO2, 32% in CeO2, and within 5% of them in our other compounds that had both.", "A doped film often has several nearly tied forms, and which is lowest can change the vacuum's step by 1 eV, or as much as its whole size."], "doubts": ["Some of these results are doubtful; see the notes after them."], "thickness_at_the_crystal's_density_nm": 1.88, "segregation_energy_eV_per_In": {"about": "The film's energy with the dopants there, over that with them in its middle.", "in the top layer": {"r²SCAN+rVV10": -1.033, "r²SCAN": -0.966, "PBEsol": -0.952, "LDA": -1.029, "one-shot HSE06": -0.921, "methods_agree_on_the_sign": "yes"}, "in the second layer": {"r²SCAN+rVV10": -0.353, "r²SCAN": -0.292, "PBEsol": -0.263, "LDA": -0.343, "one-shot HSE06": -0.27, "methods_agree_on_the_sign": "yes"}}, "about_the_edges": "Against the vacuum beside each face. The film's own edges are its last filled and first empty levels, wherever in the film they lie.", "the_undoped_film's_own_edges_eV": {"r²SCAN+rVV10": {"top": {"ionisation_energy": 6.85, "electron_affinity": 2.66}, "bottom": {"ionisation_energy": 6.85, "electron_affinity": 2.66}, "gap": 4.19}, "one-shot HSE06": {"top": {"ionisation_energy": 7.6, "electron_affinity": 2.2}, "bottom": {"ionisation_energy": 7.6, "electron_affinity": 2.19}, "gap": 5.4}}, "about_the_sites": "Coordinations are Hoppe's effective ones, with their weighted bond lengths, and charges are Bader's. A vacancy's place is the undoped film's O site that is left over when the others are paired with the doped film's anions. Those often move so that two or more sites share the vacancy, and another of them, a few Å away, could then as well have been given.", "with_the_dopants": {"in the top layer": {"search": "PET-MAD relaxed 812 starts, of which 0 left the phase, and r²SCAN+rVV10 relaxed 3. Of PET-MAD's starts, 7 came from the forms that like dopants or hosts take. The others ended +0.04 and +0.10 eV from this one.", "r²SCAN+rVV10_change_in_the_bonds_far_from_them_A": 0.01, "that_change_in_each_layer_from_the_top_A": [0.4, 0.07, 0.02, 0.01, 0.01, 0.01], "solution_energy_eV_per_In": {"r²SCAN+rVV10": 0.056, "r²SCAN": 0.078, "PBEsol": 0.072, "LDA": 0.038, "one-shot HSE06": 0.09, "methods_agree_on_the_sign": "yes"}, "change_from_the_undoped_film_in_the_top's_vacuum_over_the_bottom's_eV": {"r²SCAN+rVV10": -0.63, "r²SCAN": -0.63, "PBEsol": -0.56, "LDA": -0.56}, "the_film's_own_edges_eV": {"r²SCAN+rVV10": {"top": {"ionisation_energy": 6.22, "electron_affinity": 3.33}, "bottom": {"ionisation_energy": 6.84, "electron_affinity": 3.95}, "gap": 2.89}, "one-shot HSE06": {"top": {"ionisation_energy": 6.97, "electron_affinity": 3.05}, "bottom": {"ionisation_energy": 7.6, "electron_affinity": 3.67}, "gap": 3.92}}, "r²SCAN+rVV10_sites": [{"what": "In", "depth_under_the_top_layer_A": 0.03, "coordination": 5.8, "bond_A": 2.194, "bader_charge_e": 1.94}, {"what": "In", "depth_under_the_top_layer_A": -0.3, "distances_to_those_before_A": [3.34], "coordination": 4.9, "bond_A": 2.152, "bader_charge_e": 1.9}, {"what": "O vacancy", "depth_under_the_top_layer_A": -1.25, "distances_to_those_before_A": [3.68, 2.18]}]}, "in the second layer": {"search": "PET-MAD relaxed 826 starts, of which 0 left the phase, and r²SCAN+rVV10 relaxed 4. Of PET-MAD's starts, 12 came from the forms that like dopants or hosts take. The others ended +0.54, +0.61 and +0.65 eV from this one.", "r²SCAN+rVV10_change_in_the_bonds_far_from_them_A": 0.05, "that_change_in_each_layer_from_the_top_A": [0.82, 0.37, 0.15, 0.07, 0.04, 0.03], "solution_energy_eV_per_In": {"r²SCAN+rVV10": 0.735, "r²SCAN": 0.752, "PBEsol": 0.761, "LDA": 0.725, "one-shot HSE06": 0.741, "methods_agree_on_the_sign": "yes"}, "change_from_the_undoped_film_in_the_top's_vacuum_over_the_bottom's_eV": {"r²SCAN+rVV10": -0.82, "r²SCAN": -0.82, "PBEsol": -0.76, "LDA": -0.75}, "the_film's_own_edges_eV": {"r²SCAN+rVV10": {"top": {"ionisation_energy": 6.02, "electron_affinity": 2.72}, "bottom": {"ionisation_energy": 6.84, "electron_affinity": 3.53}, "gap": 3.3}, "one-shot HSE06": {"top": {"ionisation_energy": 6.78, "electron_affinity": 2.4}, "bottom": {"ionisation_energy": 7.59, "electron_affinity": 3.21}, "gap": 4.38}}, "r²SCAN+rVV10_sites": [{"what": "In", "depth_under_the_top_layer_A": 3.02, "coordination": 6.4, "bond_A": 2.206, "bader_charge_e": 2.0}, {"what": "In", "depth_under_the_top_layer_A": 2.83, "distances_to_those_before_A": [3.33], "coordination": 6.3, "bond_A": 2.205, "bader_charge_e": 2.0}, {"what": "O vacancy", "depth_under_the_top_layer_A": -0.48, "distances_to_those_before_A": [4.7, 4.76]}]}, "in the middle": {"search": "PET-MAD relaxed 847 starts, of which 3 left the phase, and r²SCAN+rVV10 relaxed 5. Of PET-MAD's starts, 9 came from the forms that like dopants or hosts take. The others ended +0.07, +0.15, +0.17 and +0.23 eV from this one.", "r²SCAN+rVV10_change_in_the_bonds_far_from_them_A": 0.03, "that_change_in_each_layer_from_the_top_A": [0.03, 0.05, 0.21, 0.27, 0.04, 0.02], "solution_energy_eV_per_In": {"r²SCAN+rVV10": 1.088, "r²SCAN": 1.044, "PBEsol": 1.023, "LDA": 1.068, "one-shot HSE06": 1.011, "methods_agree_on_the_sign": "yes"}, "change_from_the_undoped_film_in_the_top's_vacuum_over_the_bottom's_eV": {"r²SCAN+rVV10": 0.12, "r²SCAN": 0.12, "PBEsol": 0.12, "LDA": 0.12}, "the_film's_own_edges_eV": {"r²SCAN+rVV10": {"top": {"ionisation_energy": 6.84, "electron_affinity": 3.78}, "bottom": {"ionisation_energy": 6.72, "electron_affinity": 3.66}, "gap": 3.06}, "one-shot HSE06": {"top": {"ionisation_energy": 7.59, "electron_affinity": 3.39}, "bottom": {"ionisation_energy": 7.47, "electron_affinity": 3.27}, "gap": 4.2}}, "r²SCAN+rVV10_sites": [{"what": "In", "depth_under_the_top_layer_A": 9.92, "coordination": 5.8, "bond_A": 2.155, "bader_charge_e": 1.95}, {"what": "In", "depth_under_the_top_layer_A": 6.09, "distances_to_those_before_A": [4.16], "coordination": 5.9, "bond_A": 2.158, "bader_charge_e": 1.96}, {"what": "O vacancy", "depth_under_the_top_layer_A": 8.24, "distances_to_those_before_A": [2.15, 2.21]}]}}, "r²SCAN+rVV10_structure_with_the_dopants_in_the_top_layer": {"cell_A": [[6.693, 0.0, 0.0], [3.221, 6.509, 0.0], [0.0, 0.0, 31.8]], "fractional_positions": {"O": "0.8313 0.9772 0.7797; 0.3938 0.4998 0.7766; 0.0826 0.1473 0.7704; 0.8007 0.5385 0.7623; 0.5034 0.1608 0.7316; 0.0440 0.6883 0.7220; 0.4308 0.8120 0.7166; 0.7916 0.2408 0.6957; 0.1536 0.3431 0.6802; 0.7135 0.8725 0.6734; 0.3940 0.5185 0.6600; 0.1172 0.8957 0.6497; 0.7977 0.5419 0.6336; 0.3586 0.0645 0.6271; 0.7172 0.1861 0.6163; 0.0988 0.5918 0.5935; 0.4546 0.7153 0.5830; 0.0144 0.2399 0.5765; 0.6971 0.8869 0.5626; 0.4202 0.2624 0.5487; 0.1022 0.9099 0.5351; 0.6621 0.4338 0.5283; 0.0173 0.5585 0.5164; 0.4040 0.9571 0.4959; 0.7597 0.0821 0.4841; 0.3191 0.6072 0.4772; 0.0012 0.2543 0.4638; 0.7242 0.6287 0.4495; 0.4071 0.2763 0.4365; 0.9657 0.8011 0.4296; 0.3224 0.9262 0.4179; 0.7047 0.3279 0.3968; 0.0665 0.4479 0.3854; 0.6222 0.9764 0.3786; 0.3078 0.6202 0.3654; 0.0291 0.9987 0.3514; 0.7153 0.6450 0.3376; 0.2697 0.1710 0.3303; 0.6285 0.2827 0.3184; 0.0176 0.6943 0.2987; 0.3705 0.8236 0.2879; 0.9243 0.3496 0.2813; 0.6005 0.9933 0.2570; 0.3331 0.3564 0.2491; 0.0333 0.0220 0.2378; 0.5670 0.5356 0.2341; 0.9461 0.6659 0.2203", "In": "0.1959 0.8249 0.7618; 0.1720 0.3767 0.7514", "Hf": "0.7288 0.2825 0.7575; 0.7126 0.8312 0.7390; 0.5103 0.2093 0.6659; 0.0414 0.6506 0.6559; 0.4701 0.7592 0.6523; 0.9962 0.2057 0.6437; 0.8161 0.5759 0.5664; 0.3422 0.0228 0.5584; 0.7746 0.1260 0.5532; 0.3006 0.5743 0.5443; 0.1218 0.9429 0.4675; 0.6467 0.3896 0.4596; 0.0788 0.4936 0.4541; 0.6038 0.9403 0.4460; 0.4255 0.3101 0.3695; 0.9506 0.7592 0.3609; 0.3880 0.8561 0.3547; 0.9060 0.3125 0.3474; 0.2482 0.1280 0.2659; 0.7383 0.6777 0.2653; 0.6873 0.2371 0.2568; 0.2013 0.6804 0.2483"}}, "notes_on_the_results": {"doubts": ["With the dopants in the second layer, the O vacancy has ended at or partly at the top face, so the values there include its own segregation."]}, "run_times": ["a crystal's r²SCAN+rVV10 relaxation in VASP, with steps from PET-MAD (12 atoms): 473 s on 16 vCPUs (AMD EPYC).", "a search of the faces with the learned potential PET-MAD, 2 runs (72 atoms): 205 to 261 s each on 16 vCPUs (AMD EPYC).", "a film's r²SCAN+rVV10 relaxation in VASP, with steps from PET-MAD, 15 runs (71 to 72 atoms): 988 to 3,143 s each on 16 vCPUs (AMD EPYC, Intel Xeon).", "a search of the dopants' sites with the learned potential PET-MAD, 12 runs (71 atoms): 231 to 546 s each on 32 vCPUs (AMD EPYC, Intel Xeon).", "a search of the dopants' sites with the learned potential PET-MAD, 6 runs (71 atoms): 37 to 123 s each on 8 vCPUs (AMD EPYC, Intel Xeon).", "a film's single points in VASP, in r²SCAN+rVV10, r²SCAN, PBEsol and the LDA, with Bader's charges by critic2, 4 runs (71 to 72 atoms): 1,076 to 3,855 s each on 16 vCPUs (AMD EPYC, Intel Xeon).", "a film's one-shot HSE06 single point in VASP, after one in r²SCAN+rVV10, 4 runs (71 to 72 atoms): 1,152 to 1,931 s each on 32 vCPUs (AMD EPYC, Intel Xeon).", "a crystal's single points in VASP, in r²SCAN+rVV10, r²SCAN, PBEsol and the LDA, with Bader's charges by critic2 (12 atoms): 213 s on 8 vCPUs (AMD EPYC).", "a crystal's one-shot HSE06 single point in VASP, after one in r²SCAN+rVV10, 2 runs (12 atoms): 135 to 283 s each on 8 vCPUs (AMD EPYC).", "a crystal's r²SCAN+rVV10 relaxation in VASP, with steps from PET-MAD (40 atoms): 2,114 s on 32 vCPUs (Intel Xeon).", "a crystal's single points in VASP, in r²SCAN+rVV10, r²SCAN, PBEsol and the LDA, with Bader's charges by critic2 (40 atoms): 1,266 s on 32 vCPUs (AMD EPYC).", "a crystal's one-shot HSE06 single point in VASP, after one in r²SCAN+rVV10 (40 atoms): 1,296 s on 16 vCPUs (AMD EPYC).", "a crystal's single points in VASP, in r²SCAN+rVV10, r²SCAN, PBEsol and the LDA, with Bader's charges by critic2 (12 atoms): 176 s on 16 vCPUs (AMD EPYC)."]}